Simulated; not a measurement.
{"formula": "LiCo2O4", "space_group": "P2/m", "property": "a calculation that gave no result", "of": {"calculation": "a fit to the energies of spin orders", "settings": {"transition": "Néel"}}, "method": {"name": "a fit to the energies of spin orders, for the crystal as relaxed in r²SCAN+U (U = 2.3 eV on Co)", "program": "The DFT code for the ground state"}, "notes": ["The remaining notes are on the crystal's structure and ground state.", "A real form can lie above another if it is made at high pressure or temperature. DFT can also misrank two forms, as r²SCAN puts rutile above anatase, and hcp Co above bcc.", "In our tests on oxides, the gap in r²SCAN with a U missed measured ones by 0.5 eV on average, and was about as often too wide as too narrow.", "r²SCAN+U can choose the wrong magnetic order, or give one to a crystal that really has none."], "structure": {"cell": {"a": 4.829, "b": 2.809, "c": 5.091, "beta": 109.9}, "sites": [["Li", "1a", 0, 0, 0], ["Co", "1f", 0, 0.5, 0.5], ["Co", "1g", 0.5, 0, 0.5], ["O", "2m", 0.2321, 0, 0.7015], ["O", "2n", 0.2515, 0.5, 0.2922]], "relaxed_in": "r²SCAN+U (U = 2.3 eV on Co)", "starting_structure": "a calculated one from the Materials Project"}, "ground_state": {"method": "r²SCAN+U", "program": "dft", "energy_above_hull_meV_per_atom": 49, "magnetic_order": "antiferromagnetic"}, "notes_on_the_results": {"notes": ["Its orbitals are filled differently from cell to cell, so other orders of its spins wouldn't differ by their spins alone.", "The remaining notes are on the crystal's structure and ground state.", "Another structure of this formula, one from the Materials Project in space group I4_1/amd, lies 42 meV per atom below the crystal."]}}